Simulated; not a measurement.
{"property": "migration barrier of a dopant or an impurity", "host": "LiTaO3", "host_structure": "rhombohedral", "guest": "Pt", "defect": "interstitial Pt", "charge": 2, "unpaired_electrons": 0, "choice_of_charge": "A rough first look in r²SCAN tried the charges +2, +1 and 0. This one was taken as the lowest of those over part of the gap. It needn't be the stable one at a given Fermi level.", "definition": "The highest point of the lowest path that was found on which the guest can travel without end in at least one direction, counted from the defect's lowest form (a form is a relaxed local minimum), at a fixed charge and spin. As for diffusion in equilibrium, the path needn't pass through that form, though a guest that starts there has to get out of it first. The guest may take a host atom's site while that atom stays beside it (within 3.3 Å for the lowest form, unless the path has a lower one, and about 4.7 Å on the way, or 0.3 Å more in the larger cell). It leaves out the energy to form the defect, and any trapping at others.", "method": "Plane-wave PAW DFT in our DFT code, on the host's r²SCAN lattice, with the supercell fixed and all atoms free. Forms were relaxed from many starts and joined by climbing-image elastic bands, in r²SCAN at 420 eV, in 80 sites with one mean-value k-point. The search then went on from its low forms and hops in 250 sites with the Γ point. In all it took 225 relaxations and 156 bands in r²SCAN. r²SCAN's barrier is from single points on the deciding structures, at 520 eV with one mean-value k-point. HSE06's adds to each of those the change from r²SCAN to HSE06 in the 80-site cell, where both relaxed the forms and the bands. HSE06 had no search of its own. The barrier has no spin polarisation. Single points at 420 eV, with the searches' k-points, then tested the lowest form and the highest saddle against r²SCAN's triplet and, if that lay under 2.5 eV above, against a start with opposite spins. Warnings about magnetism can come from those. A charged cell has a uniform background, and no correction, which would nearly cancel in a barrier. There is no zero-point, thermal, spin–orbit or added dispersion term.", "known_errors": "Against measured barriers of interstitials, r²SCAN missed 13 in covalent semiconductors, mostly silicon, by 0.11 eV on average (at worst 0.75 too low); 5 of H, Li and He in TiO₂, SnO₂ and In₂O₃ by 0.42 eV on average (at worst 1.15 too low); and 10 loosely measured ones, most in nitrides, by 0.43 eV on average (at worst 1.15 too low). HSE06 did about as well. None was of a halogen or in HfO₂, ZrO₂ or Al₂O₃, and a measured barrier can include trapping or be along a harder direction. The search can miss a lower form or path. A second one, with other random starts and twice the effort, moved 3 of 97 barriers by over 0.1 eV. VASP, on the same structures, came within 0.02 eV of 18 r²SCAN barriers of closed-shell defects in hosts with a gap, on average, and 0.11 at worst.", "migration_barrier_eV": {"r2SCAN": 1.43, "HSE06": 1.51}, "r2SCAN_barrier_is_for_travel": "in all three dimensions", "directions": {"about": "These are r²SCAN's as relaxed, and those by extent count from form A. Directions and planes are in the conventional cell, and stand for their equivalents, which together may span more dimensions than one path does. All but the lowest had a lighter search, and so are upper bounds.", "r2SCAN_barriers_by_extent_of_travel_eV": {"in all three dimensions": 1.43}, "if_it_never_rests_on_a_host_site": {"r2SCAN_barrier_eV": 1.96, "from_a_form_whose_r2SCAN_energy_is_eV": 0.01, "which_is": "Pt between the sites. Nearest to the guest are 4 O at 1.96 to 2.07 Å."}}, "path": {"about": "Structures and energies here are r²SCAN's as relaxed, before the final single points, and energies count from form A. A letter stands for all of a form's copies by symmetry, and a hop may be taken either way. Up to five of the lowest forms are listed, with those on the path. Other atoms than those named may lie well off their sites.", "forms": {"A": {"r2SCAN_energy_eV": 0.0, "is": "Pt on a site of Li, with a displaced Li atom 3.0 Å from it. Nearest to the guest are 4 O at 2.04 to 2.06 Å and 1 O at 2.54 Å."}, "B": {"r2SCAN_energy_eV": 0.01, "is": "Pt between the sites. Nearest to the guest are 4 O at 1.96 to 2.07 Å."}, "C": {"r2SCAN_energy_eV": 0.03, "is": "Pt on a site of Li, with a displaced Li atom 3.0 Å from it. Nearest to the guest are 4 O at 2.04 to 2.07 Å and 1 O at 2.54 Å."}, "D": {"r2SCAN_energy_eV": 0.07, "is": "Pt on a site of Li, with a displaced Li atom 3.2 Å from it. Nearest to the guest are 4 O at 2.04 to 2.07 Å and 1 O at 2.55 Å."}, "E": {"r2SCAN_energy_eV": 0.12, "is": "Pt between the sites, with a displaced Li atom 3.5 Å from it. Nearest to the guest are 4 O at 2.03 to 2.06 Å and 1 O at 2.49 Å."}, "F": {"r2SCAN_energy_eV": 0.2, "is": "Pt between the sites. Nearest to the guest are 4 O at 1.96 to 2.07 Å and 1 Li at 2.37 Å."}, "G": {"r2SCAN_energy_eV": 0.31, "is": "Pt between the sites, with a displaced Li atom 3.6 Å from it. Nearest to the guest are 4 O at 2.03 to 2.07 Å and 1 O at 2.47 Å."}, "H": {"r2SCAN_energy_eV": 0.36, "is": "Pt between the sites, with a displaced Li atom 3.4 Å from it. Nearest to the guest are 4 O at 1.96 to 2.14 Å."}, "I": {"r2SCAN_energy_eV": 0.38, "is": "Pt between the sites. Nearest to the guest are 4 O at 2.03 to 2.04 Å, 1 Li at 2.26 Å and 1 O at 2.53 Å."}, "J": {"r2SCAN_energy_eV": 0.6, "is": "Pt between the sites, with a displaced Li atom 3.8 Å from it. Nearest to the guest are 4 O at 1.97 to 2.08 Å."}}, "hops": [{"hop": 1, "between": ["J", "A"], "largest_moves": "Pt by 1.5 Å", "r2SCAN_energies_along_it_eV": [0.6, 0.83, 1.37, 0.66, 0.0]}, {"hop": 2, "between": ["B", "J"], "largest_moves": "Li by 3.3 Å", "r2SCAN_energies_along_it_eV": [0.01, 0.12, 0.2, 0.22, 0.49, 0.79, 0.87, 0.82, 0.66, 0.6]}, {"hop": 3, "between": ["I", "B"], "largest_moves": "Pt by 1.6 Å and Li by 1.3 Å", "r2SCAN_energies_along_it_eV": [0.38, 0.48, 0.93, 1.43, 1.15, 0.27, 0.18, 0.01], "is_the_highest": true, "its_moments_or_occupations_change_on_the_way": true}, {"hop": 4, "between": ["I", "G"], "largest_moves": "Li by 2.8 Å", "r2SCAN_energies_along_it_eV": [0.38, 0.52, 0.7, 0.79, 0.68, 0.46, 0.31]}, {"hop": 5, "between": ["E", "G"], "largest_moves": "O by 0.8 Å and O by 0.7 Å", "r2SCAN_energies_along_it_eV": [0.12, 0.33, 0.83, 0.52, 0.31]}, {"hop": 6, "between": ["E", "H"], "largest_moves": "Pt by 1.2 Å", "r2SCAN_energies_along_it_eV": [0.12, 0.34, 0.79, 0.62, 0.36]}, {"hop": 7, "between": ["A", "H"], "largest_moves": "Pt by 1.2 Å", "r2SCAN_energies_along_it_eV": [0.0, 0.32, 0.53, 0.79, 0.36]}], "a_sequence_of_hops_that_repeats": [1, 2, 3, 4, 5, 6, 7], "at_the_highest_saddle": "Nearest to the guest are 4 O at 2.03 to 2.10 Å and 1 Li at 2.34 Å."}, "r2SCAN_as_relaxed_by_sites_in_the_supercell_eV": {"80": 1.45, "250": 1.43, "80, for the larger cell's form and saddle": 1.41}, "structures": {"about": "The cells are the host's r²SCAN ones. The atoms are those within 4.5 Å of the guest, in Å from it, as r²SCAN relaxed them. The saddle needn't lie beside the lowest form.", "space_group": "R3c (161)", "conventional_cell_ang": [[5.137, 0.0, 0.0], [-2.568, 4.449, 0.0], [0.0, 0.0, 13.802]], "supercell_ang": [[0.0, 0.0, -13.802], [0.0, 14.829, 4.601], [12.842, 7.414, -4.601]], "lowest_form": ["Pt 0.00 0.00 0.00", "O 0.92 -1.57 0.93", "O 0.89 1.64 0.86", "O -0.71 1.42 -1.32", "O -0.93 -1.26 -1.34", "O -2.33 -0.04 1.00", "O 1.86 -0.02 -1.82", "Ta 0.01 0.07 -2.84", "Ta 2.47 -1.36 -0.54", "Li 2.51 1.57 -0.51", "Ta -2.73 -1.44 -0.43", "Ta -0.09 3.12 -0.41", "O 3.07 0.09 0.81", "O -1.76 -2.71 0.89", "O -1.64 2.81 0.87", "Ta -0.16 -2.96 1.89", "O 1.56 0.24 3.21", "O -0.76 -1.47 3.18", "Ta 2.55 1.53 2.06", "Li -0.10 -2.96 -2.10", "O -1.11 1.37 3.17", "Ta -2.73 1.57 1.88", "Li -2.65 1.53 -2.08", "O 1.81 -2.91 -1.43", "O 1.57 3.12 -1.42", "Li 2.45 -1.47 2.49", "O -3.63 -0.12 -1.45", "Li 2.56 1.58 -2.59", "Li -2.70 -1.37 2.58", "Li -0.14 3.03 2.59", "O 0.55 -1.47 -3.76", "O -1.68 0.28 -3.71", "Ta -0.13 0.06 4.14", "O 0.90 1.41 -3.82", "O 3.40 -2.64 0.85", "O 3.42 2.80 0.85"], "highest_saddle": ["Pt 0.00 0.00 0.00", "O -1.00 -1.24 1.25", "O 1.16 0.72 1.51", "O 0.50 1.73 -1.02", "O 0.30 -1.55 -1.39", "Li -0.74 0.32 -2.19", "Ta -0.57 0.44 2.53", "O -2.44 0.21 -1.04", "Li 2.23 -1.34 0.66", "O -1.60 1.67 1.44", "Ta 2.25 1.79 -0.04", "Ta -0.54 -2.84 -0.10", "O 2.75 0.20 -1.02", "O 1.09 -2.88 1.18", "Li -0.51 3.25 0.66", "Li -3.09 -1.23 0.58", "Ta 2.10 -1.20 -2.44", "O -2.18 -2.51 -1.02", "Ta -3.09 1.75 -0.05", "O 1.06 0.10 -3.39", "O -2.00 3.00 -1.01", "O 0.40 -0.99 3.60", "O 1.46 3.25 1.19", "O -1.48 -0.97 -3.40", "O -1.13 1.71 -3.38", "Li -0.47 -2.67 2.92", "O 2.97 -2.46 -1.02", "Ta -0.50 3.24 -2.40", "Li 2.08 1.78 3.05", "Ta -3.10 -1.24 -2.40", "O 0.15 1.74 3.72", "O -3.99 0.46 1.26", "O -2.12 0.14 3.64", "O 3.71 1.60 1.25", "O 4.04 -1.27 1.27", "O 0.16 -4.30 -1.05", "O -1.43 -4.00 1.24"]}, "warnings_in_any_run_including_those_set_aside": {"cutoff_below_recommended": "The cutoff of 420 eV is below the recommended 500 eV.", "changed_orbitals": "An atom's p, d or f electrons moved to other orbitals or atoms between two SCF runs.", "barrier_in_doubt": "The path is highest at an end point, so it has no barrier, to the accuracy of force_tolerance.", "neb_electronic_states": "The barrier may be based on energies from two different electronic states.", "neb_end_point": "The first end point is at least 0.181 eV higher than another geometry on the same side of the energy maximum, so the barrier from this end point is underestimated.", "lost_moment": "An atom or the cell lost its initial magnetic moment."}, "run_times": ["a first look at one charge, with several r²SCAN relaxations side by side, in our DFT code (81 atoms): 362 s on 16 vCPUs (AMD EPYC).", "a stretch of the search, which is many r²SCAN relaxations and elastic bands, in our DFT code, 6 runs (81 to 251 atoms): 98 to 7,154 s each on 16 vCPUs (AMD EPYC).", "r²SCAN single point, in our DFT code, 2 runs (81 atoms): 15 to 19 s each on 16 vCPUs (AMD EPYC).", "r²SCAN single point, at the higher cutoff and on the finer mesh, in our DFT code, 5 runs (251 atoms): 56 to 72 s each on 16 vCPUs (AMD EPYC).", "relaxations in r²SCAN and then in HSE06, in our DFT code, 3 runs (81 atoms): 73 to 97 s each on 16 vCPUs (AMD EPYC).", "elastic bands in r²SCAN and then in HSE06, with their ends' relaxations, in our DFT code, 2 runs (81 atoms): 360 to 410 s each on 16 vCPUs (AMD EPYC).", "HSE06 single point, in our DFT code (81 atoms): 32 s on 16 vCPUs (AMD EPYC).", "r²SCAN single points that test a closed shell against spin-polarised states, in our DFT code (251 atoms): 582 s on 16 vCPUs (Intel Xeon).", "r²SCAN and HSE06 single points that test a closed shell against spin-polarised states, in our DFT code, 2 runs (81 atoms): 166 to 295 s each on 16 vCPUs (AMD EPYC)."]}